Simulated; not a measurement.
{"subject": "a clean grain boundary", "material": "Ru (hcp)", "boundary": "(33-68)[1-100] symmetric tilt boundary", "method": "Plane-wave PAW DFT in our DFT code, at 0 K, without vibrations or spin–orbit coupling. The cell is a periodic bicrystal of 156 atoms, with two equivalent boundaries about 14 Å apart. r²SCAN relaxed its atoms (to 0.01 eV/Å, from a shaken start in place of the program's test for saddles) and its third vector, with the other two held at r²SCAN's bulk lattice. The boundary's energy is the bicrystal's excess over the perfect crystal, on the same k-points in the plane. The work of separation is the energy to part one boundary into two faces in the same repeat, so it has no plastic work and no larger reconstruction. The faces are as the cut leaves them, and may keep part of the boundary. r²SCAN relaxed the faces on a coarser mesh, and their energy is on the bicrystal's. The values in PBEsol and RPBE are single points on r²SCAN's structures, scaled evenly to each method's own bulk volume. The bicrystal's mesh has 48 k-points, a Gaussian smearing of 0.15 eV is extrapolated to none, and the smooth cutoff's middle is 450 eV in r²SCAN, 450 eV in PBEsol and 450 eV in RPBE. The search for lower electronic states was on for these energies.", "search": "Potentials only proposed the structures. 1,142 trials, many with annealing, varied the grains' slide and the boundary's number of atoms, in one coincidence cell alone. Most ran on the learned potential NEP89, and the learned potential PET-MAD ranked the best. The first two searches, which were independent, ended on the same energy. r²SCAN relaxed 3 candidates, and this is the lowest that ended soundly, or the simplest within 0.003 J/m² plus 0.7% of it. The cut is the weakest that the potential found among 119 flat and wavy ones, with the two weakest compared in r²SCAN.", "lab_check": "This sort missed its lab check, of clean boundaries in metals. The median of three of our higher-energy boundaries stood for a polycrystal. The energies were measured hot, and ours are at 0 K. Works of separation are unchecked.", "our_tests": "These are of samples from all our crystals. Of 62 boundaries searched again, about three times as long and from other seeds, 4 fell by 3 to 5% in energy and no other by over 1%. In 30, grains 1.7 times as thick changed the energy by 1.3% on average (at most 6.5%), and the excess volume by 0.03 Å (10% of its mean). Relaxing 13 again, with no symmetry and the program's own tolerances and test for saddles, left 12 within 0.5%, while one grain of the other transformed. On six, VASP's r²SCAN was within 3% of our DFT code's in the work of separation, and in the energy within 4%, or 0.003 J/m² for a twin of 0.02.", "geometry": {"relation": "The upper grain is the lower one turned by 180° about the boundary's normal.", "disorientation_deg": 80, "lower_grain's_directions": {"x": "[1-100]", "y": "[44-8-9]"}, "r²SCAN_lattice_constants_A": [2.704, 2.704, 4.262], "in_series": ["symmetric tilt about [1-100], at 100° (the tilt angle, which is 0° on (0001))"]}, "boundary_energy_J_m2": {"r²SCAN": 2.053, "PBEsol": 2.188, "RPBE": 1.876}, "work_of_separation_J_m2": {"r²SCAN": 4.93, "PBEsol": 5.28, "RPBE": 4.1}, "agreement": "The methods agree on the sign of the boundary's energy, and span 15% of r²SCAN's value. The methods agree on the sign of the work of separation, and span 24% of r²SCAN's value.", "r²SCAN_plain_faces": {"about": "r²SCAN relaxed the perfect crystal's slab, 14 Å thick or more and in its smallest repeat, at the flat cut on this plane that the potential found weakest. Where the grains' planes differ, it's the mean of their two slabs. The work to those faces is the work of that cleaving less the boundary's energy.", "work_of_cleaving_the_perfect_crystal_J_m2": 6.97, "work_of_separation_to_those_faces_J_m2": 4.92}, "r²SCAN_form": {"about": "A bond joins atoms within 3.24 Å. An atom is disturbed if its nearest shells, of twelve or more atoms, lie, as a root mean square, over a tenth of the shortest bond from their places in either grain. A hole's radius is the distance from its middle to the nearest nucleus. Counts are for one boundary.", "excess_volume_A3_per_A2": 0.32, "repeat_in_coincidence_cells": 1, "repeat's_area_A2": 78.4, "the_boundary's_plane_is": "a mirror", "disturbed_atoms_per_nm2": 28.0, "net_bonds_missing_per_nm2": 12.7, "bonds_cut_in_separation_per_nm2": 48.4, "shortest_distances_A": {"bicrystal": {"Ru–Ru": 2.28}, "bulk": {"Ru–Ru": 2.64}}, "roomiest_hole's_radius_A": {"bicrystal": 2.26, "bulk": 1.89}}, "r²SCAN_sites": {"about": "The 11 most disturbed of the boundary's unlike sites, and then the bulk's.", "columns": ["element", "height_over_the_boundary_A", "in_each_repeat", "bonds", "shortest_bond_A", "mean_bond_A", "voronoi_volume_A3", "bader_charge_e"], "rows": [["Ru", 0.0, 2, 13, 2.66, 2.89, 16.8, -0.01], ["Ru", 0.0, 2, 11, 2.55, 2.64, 13.7, -0.01], ["Ru", 0.0, 2, 12, 2.63, 2.73, 14.6, 0.0], ["Ru", 1.14, 4, 10, 2.28, 2.6, 13.6, 0.0], ["Ru", 1.32, 4, 11, 2.63, 2.73, 15.2, 0.0], ["Ru", 1.25, 4, 11, 2.51, 2.66, 13.8, 0.02], ["Ru", 1.88, 4, 11, 2.56, 2.67, 14.4, -0.03], ["Ru", 2.87, 4, 12, 2.48, 2.7, 13.8, -0.02], ["Ru", 2.45, 4, 12, 2.58, 2.72, 14.1, 0.0], ["Ru", 2.27, 4, 12, 2.54, 2.67, 13.4, -0.01], ["Ru", 3.34, 4, 12, 2.5, 2.66, 13.3, 0.01], ["Ru", "bulk", null, 12, 2.64, 2.67, 13.5, 0.0]]}, "r²SCAN_other_forms": [{"repeat_in_coincidence_cells": 1, "boundary_energy_J_m2": 2.12, "excess_volume_A3_per_A2": 0.28}, {"repeat_in_coincidence_cells": 1, "boundary_energy_J_m2": 2.122, "excess_volume_A3_per_A2": 0.3}], "r²SCAN_structure": {"about": "The relaxed bicrystal, in Cartesian Å. One boundary lies at z = 13.74, and the other at about 0.", "cell": [[4.684, 0.0, 0.0], [0.0, 16.748, 0.0], [0.0, 0.0, 27.479]], "atoms": ["Ru 4.22 9.42 0.00", "Ru 2.80 1.05 0.00", "Ru 2.00 15.30 0.00", "Ru 0.34 6.92 0.00", "Ru 4.21 4.40 0.00", "Ru 2.82 12.77 0.00", "Ru 0.45 1.93 1.14", "Ru 1.89 10.31 1.14", "Ru 4.34 16.13 1.25", "Ru 2.69 7.76 1.25", "Ru 1.93 5.24 1.32", "Ru 0.41 13.62 1.32", "Ru 4.24 11.16 1.88", "Ru 2.78 2.79 1.88", "Ru 1.97 0.24 2.27", "Ru 0.37 8.62 2.27", "Ru 2.75 14.49 2.45", "Ru 4.27 6.11 2.45", "Ru 0.41 3.71 2.87", "Ru 1.93 12.08 2.87", "Ru 4.28 1.11 3.34", "Ru 2.74 9.49 3.34", "Ru 1.94 6.97 3.60", "Ru 0.40 15.35 3.60", "Ru 4.28 12.89 3.93", "Ru 2.75 4.52 3.93", "Ru 0.38 10.39 4.29", "Ru 1.96 2.01 4.29", "Ru 4.29 7.85 4.64", "Ru 2.73 16.22 4.64", "Ru 0.39 5.38 4.97", "Ru 1.95 13.75 4.97", "Ru 2.73 11.26 5.32", "Ru 4.29 2.89 5.32", "Ru 1.94 8.75 5.67", "Ru 0.40 0.38 5.67", "Ru 4.29 14.61 6.02", "Ru 2.73 6.24 6.02", "Ru 0.39 12.13 6.34", "Ru 1.96 3.76 6.34", "Ru 2.73 1.26 6.69", "Ru 4.29 9.63 6.69", "Ru 0.39 7.12 7.05", "Ru 1.95 15.49 7.05", "Ru 4.30 4.62 7.40", "Ru 2.73 12.99 7.40", "Ru 1.95 10.51 7.72", "Ru 0.39 2.13 7.72", "Ru 2.75 8.00 8.07", "Ru 4.28 16.37 8.07", "Ru 0.39 13.86 8.42", "Ru 1.95 5.49 8.42", "Ru 2.73 3.00 8.77", "Ru 4.30 11.37 8.77", "Ru 1.95 0.52 9.10", "Ru 0.39 8.90 9.10", "Ru 2.73 14.73 9.45", "Ru 4.30 6.36 9.45", "Ru 0.40 3.85 9.81", "Ru 1.94 12.23 9.81", "Ru 2.75 9.77 10.14", "Ru 4.28 1.40 10.14", "Ru 1.94 7.26 10.40", "Ru 0.40 15.64 10.40", "Ru 2.76 4.67 10.87", "Ru 4.27 13.04 10.87", "Ru 1.93 2.26 11.29", "Ru 0.41 10.64 11.29", "Ru 2.71 16.51 11.47", "Ru 4.31 8.13 11.47", "Ru 0.44 5.59 11.86", "Ru 1.90 13.96 11.86", "Ru 4.27 3.13 12.42", "Ru 2.76 11.50 12.42", "Ru 0.34 0.62 12.49", "Ru 2.00 8.99 12.49", "Ru 4.24 14.82 12.60", "Ru 2.79 6.44 12.60", "Ru 0.46 7.33 13.74", "Ru 1.88 15.70 13.74", "Ru 2.68 1.45 13.74", "Ru 4.34 9.83 13.74", "Ru 0.48 12.35 13.74", "Ru 1.86 3.98 13.74", "Ru 4.24 14.82 14.88", "Ru 2.79 6.44 14.88", "Ru 0.34 0.62 14.99", "Ru 2.00 8.99 14.99", "Ru 2.76 11.50 15.06", "Ru 4.27 3.13 15.06", "Ru 0.44 5.59 15.62", "Ru 1.90 13.96 15.62", "Ru 2.71 16.51 16.01", "Ru 4.31 8.13 16.01", "Ru 1.93 2.26 16.19", "Ru 0.41 10.64 16.19", "Ru 4.27 13.04 16.61", "Ru 2.76 4.67 16.61", "Ru 0.40 15.64 17.08", "Ru 1.94 7.26 17.08", "Ru 2.75 9.77 17.34", "Ru 4.28 1.40 17.34", "Ru 0.40 3.85 17.67", "Ru 1.94 12.23 17.67", "Ru 4.30 6.36 18.03", "Ru 2.73 14.73 18.03", "Ru 0.39 8.90 18.38", "Ru 1.95 0.52 18.38", "Ru 4.30 11.37 18.71", "Ru 2.73 3.00 18.71", "Ru 1.95 5.49 19.06", "Ru 0.39 13.86 19.06", "Ru 2.75 8.00 19.41", "Ru 4.28 16.37 19.41", "Ru 0.39 2.13 19.76", "Ru 1.95 10.51 19.76", "Ru 4.30 4.62 20.08", "Ru 2.73 12.99 20.08", "Ru 1.95 15.49 20.43", "Ru 0.39 7.12 20.43", "Ru 4.29 9.63 20.79", "Ru 2.73 1.26 20.79", "Ru 0.39 12.13 21.14", "Ru 1.96 3.76 21.14", "Ru 2.73 6.24 21.46", "Ru 4.29 14.61 21.46", "Ru 1.94 8.75 21.81", "Ru 0.40 0.38 21.81", "Ru 4.29 2.89 22.16", "Ru 2.73 11.26 22.16", "Ru 1.95 13.75 22.51", "Ru 0.39 5.38 22.51", "Ru 2.73 16.22 22.84", "Ru 4.29 7.85 22.84", "Ru 1.96 2.01 23.18", "Ru 0.38 10.39 23.18", "Ru 4.28 12.89 23.55", "Ru 2.75 4.52 23.55", "Ru 1.94 6.97 23.88", "Ru 0.40 15.35 23.88", "Ru 2.74 9.49 24.14", "Ru 4.28 1.11 24.14", "Ru 1.93 12.08 24.61", "Ru 0.41 3.71 24.61", "Ru 2.75 14.49 25.03", "Ru 4.27 6.11 25.03", "Ru 1.97 0.24 25.21", "Ru 0.37 8.62 25.21", "Ru 4.24 11.16 25.60", "Ru 2.78 2.79 25.60", "Ru 0.41 13.62 26.16", "Ru 1.93 5.24 26.16", "Ru 4.34 16.13 26.22", "Ru 2.69 7.76 26.22", "Ru 0.45 1.93 26.34", "Ru 1.89 10.31 26.34"]}, "notes_on_the_results": {"doubts": ["In r²SCAN the cleaved cell is spin-polarised."]}, "run_times": ["search for the boundary's low forms, on the learned potential NEP89 (in LAMMPS) and the learned potential PET-MAD, 2 runs: 568 to 577 s each on 16 vCPUs (AMD EPYC).", "r²SCAN relaxation of the bulk, in our DFT code (2 atoms): 21 s on 16 vCPUs (AMD EPYC).", "r²SCAN relaxation of one form of the boundary, with single points of it and of the perfect crystal, in our DFT code, 3 runs (156 to 158 atoms): 319 to 434 s each on 32 vCPUs (AMD EPYC, Intel Xeon).", "r²SCAN single points of the bicrystal and the perfect crystal, in our DFT code, 3 runs (156 to 158 atoms): 821 to 2,858 s each on 32 vCPUs (AMD EPYC, Intel Xeon).", "search for the weakest cut, on the learned potential PET-MAD (156 atoms): 103 s on 16 vCPUs (AMD EPYC).", "r²SCAN relaxation and single point of the cleaved cell, in our DFT code, 2 runs (156 atoms): 8,981 to 31,277 s each on 32 vCPUs (Intel Xeon).", "PBEsol relaxation of the bulk, in our DFT code (2 atoms): 17 s on 16 vCPUs (AMD EPYC).", "PBEsol single points of the bicrystal and the perfect crystal, in our DFT code (156 atoms): 875 s on 32 vCPUs (AMD EPYC 9755).", "PBEsol single point of the cleaved cell, in our DFT code (156 atoms): 2,949 s on 32 vCPUs (Intel Xeon).", "RPBE relaxation of the bulk, in our DFT code (2 atoms): 17 s on 16 vCPUs (AMD EPYC).", "RPBE single points of the bicrystal and the perfect crystal, in our DFT code (80 atoms): 732 s on 32 vCPUs (AMD EPYC).", "RPBE single point of the cleaved cell, in our DFT code (156 atoms): 2,598 s on 32 vCPUs (AMD EPYC 9755).", "search for the perfect crystal's weakest flat cut, on the learned potential PET-MAD (82 atoms): 53 s on 8 vCPUs (AMD EPYC).", "r²SCAN relaxation and single point of the cleaved cell, in our DFT code (82 atoms): 16,598 s on 16 vCPUs (Intel Xeon)."]}